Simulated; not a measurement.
{"formula": "AgGaTeSe", "space_group": "Cc", "property": "surface energy and band edges", "of": {"face": "(1 1 -1)", "terminations": ["Se, with Ga at 0.43 Å beneath it as cut", "Ag, with Se at 0.72 Å beneath it as cut"]}, "method": {"name": "r²SCAN+rVV10 on a slab, with HSE06 for the band edges that are marked so", "program": "dft", "known_error": "In our tests on ten faces, ionisation energies were on average 0.4 eV off in HSE06 and 0.8 in r²SCAN, and up to 1.1 and 1.7 too low (MgO), and seven faces' affinities 0.3 and 0.4 eV off on average, and up to 0.9 and 1.2; the surface energy is untested."}, "notes": ["The cut breaks 4.9 Ag–Se (2.64 Å), 2.5 Ag–Te (2.77 Å) and 2.5 Ga–Se (2.43 Å) bonds per nm², for the two new faces together.", "The slab's two sides differ, so its energy and stress are their means, and any pair of numbers is in the order of the terminations.", "The slab is bare and stoichiometric. A learned potential (PET-OMat) chose its cut and starting positions, from which r²SCAN+rVV10 relaxed it, with its middle held. A reconstruction may have been missed.", "The values leave out spin–orbit coupling.", "The remaining notes are on the crystal's structure and ground state.", "r²SCAN+rVV10 puts Cu's and Ag's filled d levels too high, so such a compound's gap is typically 0.6 to 1.1 eV too narrow, and can close."], "caution": "Some of these results are doubtful; see the notes after them.", "structure": {"cell": {"a": 8.706, "b": 8.704, "c": 7.113, "beta": 126.12}, "sites": [["Ag", "4a", 0, 0.135, 0], ["Ga", "4a", 0.0229, 0.3848, 0.4991], ["Te", "4a", 0.152, 0.1351, 0.7505], ["Se", "4a", 0.1268, 0.3899, 0.2485]], "relaxed_in": "r²SCAN+rVV10", "starting_structure": "a calculated one from the Open Quantum Materials Database", "slab": {"atoms": 32, "thickness_A": 21.5, "surface_cell": {"a": 6.16, "b": 7.21, "gamma": 114.3}}}, "values": {"mean_surface_energy_J_per_m2": 0.46, "ionisation_energy_eV": [5.46, 5.15], "electron_affinity_eV": [4.68, 4.37], "ionisation_energy_hse06_eV": [5.75, 5.4], "electron_affinity_hse06_eV": [4.45, 4.11], "mean_tensile_surface_stress_averaged_over_directions_N_per_m": -0.2, "outer_atoms_move_out_from_slab_middle_A": [{"Se": -0.17}, {"Ag": -0.93}]}, "ground_state": {"method": "r²SCAN+rVV10", "program": "dft", "energy_above_hull_meV_per_atom": 12, "magnetic_order": "none"}, "notes_on_the_results": {"notes": ["Relaxing forms new Ag–Ag bonds of 2.87 Å.", "It moves Ag atoms by up to 1.2 Å, so the values are of a face that has rearranged, and may no longer end as it was cut.", "Another cut of this face gives 0.45 J/m², as the mean of its two sides."]}, "run_times": {"this_property": ["The learned potential PET-OMat, first guess at the structure, which DFT may not use (8 atoms): 9 s on 4 vCPUs (AMD EPYC).", "The learned potential PET-OMat, screening and relaxations of candidate slabs, 3 runs (at most 128 atoms): from 56 s (1 face) to 3.8 min (14 faces) on 16 vCPUs (Intel Xeon), summing to 5.8 min.", "r²SCAN+rVV10 relaxation in a fixed cell, 12 runs (16 k-points, cell with vacuum): from 68 s to 2.1 min (both of those: 24 atoms, 6 steps) on 16 vCPUs (Intel Xeon), summing to 19 min.", "r²SCAN+rVV10 single point, 20 runs (cell with vacuum): from 19 s (24 atoms, 9 k-points) to 2.0 min (40 atoms, 16 k-points) on 16 vCPUs (Intel Xeon), summing to 16 min.", "r²SCAN+rVV10 single point, 5 runs: from 30 s (8 atoms, 128 k-points) to 67 s (24 atoms, 9 k-points, cell with vacuum) on 4 vCPUs (Intel Xeon), summing to 4.3 min.", "r²SCAN+rVV10 single point with band energies, 6 runs (bands at 20 k-points, cell with vacuum): from 70 s (32 atoms, 20 k-points) to 3.4 min (40 atoms, 16 k-points) on 16 vCPUs (Intel Xeon), summing to 13 min.", "r²SCAN+rVV10 single point with band energies, 2 runs (8 atoms, bands at 1 k-point): 16 s (80 k-points) and 24 s (75 k-points) on 4 vCPUs (Intel Xeon).", "HSE06 single point with band energies (8 atoms, 75 k-points, bands at 2 k-points): 35 s on 16 vCPUs (Intel Xeon).", "HSE06 single point, 6 runs (24 atoms, 9 k-points, cell with vacuum): 2.0 to 3.0 min each on 16 vCPUs (Intel Xeon), summing to 14 min.", "Together these used 18 vCPU-hours.", "These runs were for 6 cuts of its faces together."]}}